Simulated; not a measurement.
{"material": "amorphous SiO₂/largely crystalline HfO₂ with an oxide layer of 75% Na and 25% Mo", "family": "dipole layers between amorphous silica and largely crystalline hafnia", "design": {"dopant": "Na", "codopant": "Mo", "share": 25}, "added_cations_1e14_per_cm2": {"Mo": 1.81, "Na": 5.44}, "method": "Learned potentials made this structure. NEP89 quenched the two films, and PET-MAD relaxed them, and then, with every mass set to 25 u, melted the middle of the stack at 5000 K, held it at 3200 K for 4.5 ps, cooled it to 1400 K in 9 ps and then to 100 K, and relaxed it. r²SCAN at 500 eV (PAW, Γ point, dipole correction) then relaxed it for up to 12 steps, towards 0.12 eV/Å. Atoms tagged 0 stayed where the potentials put them, and those tagged 2 moved as one body. The undoped stacks' and crystalline oxides' values were calculated beforehand in the DFT code, with the same PAW files. A threshold shift is the vacuum step of a blank, which is the same stack with a layer of HfO₂, less this stack's.", "check_against_measurements": "This method missed its check: for six elements, differences between mean shifts were 0.32 V off, where 0.25 was allowed and predicting no change gives 0.44. That supports a large change's direction, and not its size. The other quantities are unchecked. No measured shift was compared for Mo. No measured shift was compared for Na.", "limits": "There is no silicon channel, gate metal or fixed charge, and the layer was put at the interface by hand. The potentials have no explicit long-range electrostatics. PET-MAD's energies favour large dipoles more than r²SCAN's do, so it probably exaggerates differences between layers. The slab's free faces can set its gap. The melt's height is fixed by an assumed volume for each oxide, which the added thickness mostly repeats.", "note": "This is one small glass. Its step scatters from glass to glass by 0.6 to 1.2 V, depending on the layer, so only the mean of many is a prediction. A state's shares are as the DFT code divides it among the atoms, and another division would give other shares.", "zero_of_the_shifts": "The blank only adds HfO₂ to HfO₂, which should shift nothing, yet its vacuum step lies 0.26 ± 0.05 V from that of the stack with no layer, for an unknown cause. So the zero of these shifts is unsure by about that much, and those from the blank were mostly more negative than the measured ones.", "threshold_shift_of_all_cells_V": {"mean": -1.388, "standard_error": 0.07, "cells": 127, "mean_from_the_stack_with_no_layer": -1.122}, "r2SCAN": {"vacuum_step_hafnia_less_silica_eV": -1.165, "slab_gap_eV": 1.881, "highest_filled_state_shares": {"Si": 0.05, "O": 0.93, "Hf": 0.0, "Mo": 0.0, "Na": 0.01}, "lowest_empty_state_shares": {"Si": 0.01, "O": 0.39, "Hf": 0.03, "Mo": 0.57, "Na": 0.0}, "threshold_shift_V": -0.676, "largest_force_left_eV_per_angstrom": 0.083, "dopants": {"Mo": {"effective_coordination_number": 4.66, "oxygen_bond_angstrom": 1.837, "share_of_its_oxygens_on_Si": 0.27, "share_of_its_oxygens_on_Hf": 0.73}, "Na": {"effective_coordination_number": 4.31, "oxygen_bond_angstrom": 2.401, "share_of_its_oxygens_on_Si": 0.63, "share_of_its_oxygens_on_Hf": 0.41}}, "Si_O_Si_bridges": 45, "oxygens_on_one_Si": 7, "O_O_bonds": 0}, "structure_from_the_learned_potentials": {"cell_angstrom": [10.5, 10.5, 29.0], "elements": "Si O O O O Si Si O O O Si O Si O O Si Si O Si Si O O O O O O O Si O O Si O O O O O O O Si O Si Si O O Si O Si O O O O Si O O O O Si O O O Si O O Si O O Si O O Si Si Si O O O O Hf O O Hf Hf O O O O O Hf O O O O O Hf O O O Hf O O O O O O Hf O O Hf Hf Hf O O O O O Hf O O Hf Hf Hf O O Hf O O Hf O O O O Hf Hf O O Hf O Hf O Hf Hf O Hf Hf O O O O O Mo O Na O Na Mo O Na O Na Na O Na", "tags": "11111010010010001101010101001101001111001001101010010010000111100101101111211121121112111212112221221111212212122111111222222121212211222212222211111111111111111", "positions_angstrom": [[7.28, 3.547, 12.399], [7.69, 8.378, 11.922], [2.58, 8.431, 11.369], [9.293, 9.028, 13.81], [8.75, 3.865, 13.16], [1.683, 9.349, 6.047], [9.508, 6.108, 9.703], [3.358, 4.165, 8.642], [4.925, 0.256, 5.804], [9.36, 6.735, 11.152], [9.61, 0.079, 6.231], [5.833, 0.377, 8.271], [2.996, 1.771, 11.576], [0.012, 7.313, 8.923], [5.95, 8.423, 5.475], [5.747, 9.278, 8.541], [8.892, 3.014, 9.918], [2.31, 3.179, 12.061], [7.364, 8.308, 6.319], [5.695, 1.068, 13.078], [2.105, 6.207, 7.89], [0.614, 4.884, 12.877], [8.967, 1.576, 6.053], [0.026, 0.818, 14.762], [4.511, 8.769, 7.596], [5.785, 9.042, 10.128], [7.072, 8.589, 7.902], [4.584, 9.181, 6.002], [7.026, 1.914, 12.782], [1.987, 0.504, 11.931], [1.116, 0.447, 8.352], [4.335, 1.636, 12.438], [8.209, 4.13, 6.743], [3.106, 8.949, 5.324], [9.27, 6.625, 13.571], [3.01, 5.895, 12.369], [7.587, 3.493, 10.792], [5.822, 10.03, 12.61], [8.014, 2.541, 6.975], [8.266, 6.064, 8.644], [9.237, 7.902, 12.427], [0.682, 6.831, 7.518], [0.907, 7.991, 6.44], [10.484, 8.948, 11.695], [6.138, 8.732, 11.703], [1.533, 2.036, 8.337], [10.478, 9.743, 14.617], [8.243, 2.182, 8.547], [1.622, 5.11, 10.377], [2.145, 10.183, 7.359], [6.48, 2.259, 6.567], [1.419, 9.575, 11.244], [10.131, 0.107, 7.788], [10.202, 5.732, 6.862], [6.113, 4.44, 12.897], [7.892, 6.78, 6.15], [8.597, 5.654, 7.094], [3.987, 2.076, 7.377], [8.492, 9.428, 5.911], [9.744, 4.45, 9.691], [1.88, 4.753, 11.941], [3.736, 6.514, 9.936], [9.763, 1.893, 10.612], [5.31, 1.259, 7.008], [0.48, 10.253, 5.353], [3.427, 1.889, 10.016], [3.064, 2.584, 8.575], [1.196, 10.128, 9.733], [5.017, 7.58, 12.084], [2.675, 5.5, 9.21], [3.582, 7.146, 11.429], [9.739, 5.048, 13.767], [1.488, 9.091, 14.15], [6.814, 3.202, 16.188], [1.924, 9.251, 21.863], [1.93, 5.397, 18.005], [7.286, 9.475, 18.277], [3.674, 0.125, 20.022], [8.923, 9.251, 21.861], [3.648, 9.497, 18.258], [1.968, 6.722, 19.522], [3.675, 8.925, 23.675], [3.664, 5.389, 19.954], [0.213, 8.965, 16.126], [0.2, 0.146, 20.02], [1.92, 1.279, 21.661], [0.168, 4.168, 18.348], [0.186, 5.387, 19.985], [5.499, 3.047, 18.226], [5.424, 4.0, 21.861], [7.247, 2.691, 19.817], [8.924, 4.003, 21.864], [5.426, 6.858, 19.485], [1.808, 2.921, 17.931], [3.673, 1.232, 23.615], [0.172, 6.484, 23.626], [3.675, 10.364, 22.145], [0.234, 7.906, 19.631], [7.174, 6.483, 23.621], [1.925, 4.003, 21.86], [3.624, 7.927, 19.642], [7.046, 0.157, 19.902], [1.816, 0.151, 18.02], [5.356, 1.586, 19.62], [0.176, 3.673, 23.674], [5.454, 5.509, 18.002], [5.423, 7.779, 23.251], [0.173, 10.366, 22.146], [7.237, 4.158, 18.359], [7.172, 3.673, 23.676], [0.176, 2.717, 19.824], [0.173, 8.927, 23.674], [8.921, 1.279, 21.664], [3.583, 2.716, 19.776], [3.619, 4.071, 18.244], [4.577, 0.801, 17.846], [4.015, 2.902, 16.312], [8.963, 1.599, 19.548], [8.899, 6.826, 19.538], [8.923, 7.779, 23.252], [8.925, 6.53, 21.667], [3.675, 6.483, 23.623], [5.423, 2.528, 23.251], [5.421, 1.278, 21.665], [0.173, 1.233, 23.618], [1.875, 1.536, 19.539], [7.172, 8.924, 23.676], [1.98, 8.123, 17.685], [5.421, 6.526, 21.668], [7.18, 7.929, 19.761], [8.924, 2.528, 23.25], [1.923, 7.78, 23.255], [8.935, 5.494, 18.021], [7.204, 5.405, 19.987], [0.174, 5.118, 22.152], [5.425, 9.25, 21.859], [3.674, 5.117, 22.15], [7.174, 1.232, 23.622], [0.126, 9.41, 18.274], [7.174, 5.115, 22.149], [1.922, 6.53, 21.67], [1.924, 2.528, 23.247], [7.175, 10.366, 22.148], [3.673, 3.674, 23.675], [9.065, 0.2, 18.094], [5.469, 8.554, 18.012], [2.732, 6.807, 15.251], [3.54, 9.396, 16.04], [5.6, 1.918, 16.366], [9.969, 4.745, 15.316], [9.038, 10.362, 9.953], [8.99, 2.992, 17.959], [2.01, 1.573, 16.008], [2.171, 8.338, 15.723], [6.782, 0.6, 16.977], [4.692, 5.534, 13.999], [5.43, 1.135, 14.706], [8.985, 2.564, 15.523], [10.385, 1.965, 12.692], [8.846, 8.207, 17.911], [9.209, 6.832, 15.992]]}, "structure_after_r2SCAN": {"cell_angstrom": [10.5, 10.5, 29.0], "elements": "Si O O O O Si Si O O O Si O Si O O Si Si O Si Si O O O O O O O Si O O Si O O O O O O O Si O Si Si O O Si O Si O O O O Si O O O O Si O O O Si O O Si O O Si O O Si Si Si O O O O Hf O O Hf Hf O O O O O Hf O O O O O Hf O O O Hf O O O O O O Hf O O Hf Hf Hf O O O O O Hf O O Hf Hf Hf O O Hf O O Hf O O O O Hf Hf O O Hf O Hf O Hf Hf O Hf Hf O O O O O Mo O Na O Na Mo O Na O Na Na O Na", "tags": "11111010010010001101010101001101001111001001101010010010000111100101101111211121121112111212112221221111212212122111111222222121212211222212222211111111111111111", "positions_angstrom": [[7.325, 3.621, 12.402], [7.629, 8.165, 11.734], [2.512, 8.38, 11.367], [9.027, 9.053, 13.578], [8.742, 3.947, 13.286], [1.683, 9.349, 6.047], [9.537, 6.071, 9.658], [3.358, 4.165, 8.642], [4.925, 0.256, 5.804], [9.425, 6.613, 11.141], [9.61, 0.079, 6.231], [5.833, 0.377, 8.271], [3.022, 1.73, 11.533], [0.012, 7.313, 8.923], [5.95, 8.423, 5.475], [5.747, 9.278, 8.541], [8.957, 3.01, 9.87], [2.368, 3.145, 12.056], [7.364, 8.308, 6.319], [5.766, 1.063, 12.992], [2.105, 6.207, 7.89], [0.655, 4.761, 12.925], [8.967, 1.576, 6.053], [-0.284, 0.962, 14.38], [4.511, 8.769, 7.596], [5.712, 9.05, 10.12], [7.072, 8.589, 7.902], [4.584, 9.181, 6.002], [7.065, 1.985, 12.776], [1.996, 0.49, 11.89], [1.116, 0.447, 8.352], [4.403, 1.555, 12.313], [8.209, 4.13, 6.743], [3.106, 8.949, 5.324], [9.384, 6.653, 13.537], [3.021, 5.863, 12.377], [7.737, 3.549, 10.825], [6.013, 10.024, 12.579], [8.014, 2.541, 6.975], [8.266, 6.064, 8.644], [9.191, 7.856, 12.289], [0.682, 6.831, 7.518], [0.907, 7.991, 6.44], [10.393, 8.938, 11.551], [6.121, 8.693, 11.658], [1.533, 2.036, 8.337], [10.216, 9.891, 14.262], [8.243, 2.182, 8.547], [1.628, 5.093, 10.392], [2.145, 10.183, 7.359], [6.48, 2.259, 6.567], [1.383, 9.555, 11.232], [10.131, 0.107, 7.788], [10.202, 5.732, 6.862], [6.13, 4.522, 12.808], [7.892, 6.78, 6.15], [8.597, 5.654, 7.094], [3.987, 2.076, 7.377], [8.492, 9.428, 5.911], [9.808, 4.426, 9.569], [1.916, 4.718, 11.948], [3.731, 6.509, 9.946], [9.849, 1.887, 10.529], [5.31, 1.259, 7.008], [0.48, 10.253, 5.353], [3.438, 1.861, 9.983], [3.064, 2.584, 8.575], [1.211, 10.11, 9.716], [4.955, 7.626, 12.104], [2.675, 5.5, 9.21], [3.552, 7.132, 11.44], [9.81, 5.088, 13.819], [1.196, 9.243, 13.745], [6.502, 3.585, 15.74], [1.597, 9.714, 21.317], [1.607, 5.867, 17.467], [6.964, 9.928, 17.888], [3.425, 0.574, 19.462], [8.595, 9.714, 21.315], [3.31, 9.956, 17.752], [1.62, 7.161, 19.002], [3.347, 9.388, 23.129], [3.332, 5.842, 19.422], [-0.013, 9.181, 15.754], [-0.171, 0.613, 19.487], [1.592, 1.742, 21.115], [-0.175, 4.633, 17.557], [-0.184, 5.837, 19.363], [5.08, 3.579, 17.723], [5.096, 4.463, 21.315], [6.889, 3.166, 19.293], [8.597, 4.466, 21.318], [5.096, 7.335, 18.965], [1.547, 3.367, 17.337], [3.346, 1.695, 23.069], [-0.155, 6.948, 23.08], [3.348, 10.827, 21.599], [-0.088, 8.36, 19.124], [6.846, 6.946, 23.075], [1.597, 4.466, 21.314], [3.307, 8.383, 19.152], [6.812, 0.592, 19.504], [1.453, 0.548, 17.517], [5.08, 1.999, 19.013], [-0.151, 4.136, 23.128], [5.129, 6.03, 17.447], [5.096, 8.242, 22.705], [-0.155, 10.829, 21.6], [6.889, 4.611, 17.823], [6.845, 4.136, 23.13], [-0.143, 3.164, 19.152], [-0.155, 9.39, 23.128], [8.594, 1.742, 21.118], [3.244, 3.157, 19.27], [3.249, 4.553, 17.785], [3.92, 1.407, 17.162], [3.784, 3.488, 15.593], [8.621, 2.074, 18.994], [8.584, 7.233, 19.001], [8.595, 8.242, 22.706], [8.597, 6.994, 21.121], [3.347, 6.946, 23.077], [5.095, 2.991, 22.705], [5.094, 1.741, 21.119], [-0.154, 1.696, 23.072], [1.544, 2.021, 18.978], [6.844, 9.388, 23.13], [1.767, 8.498, 17.235], [5.094, 6.989, 21.122], [6.849, 8.388, 19.279], [8.596, 2.991, 22.704], [1.595, 8.243, 22.709], [8.523, 5.97, 17.425], [6.87, 5.871, 19.449], [-0.154, 5.581, 21.606], [5.097, 9.713, 21.313], [3.347, 5.58, 21.604], [6.847, 1.695, 23.076], [-0.224, 9.862, 17.799], [6.847, 5.578, 21.603], [1.595, 6.994, 21.124], [1.596, 2.991, 22.701], [6.847, 10.829, 21.602], [3.346, 4.137, 23.129], [8.736, 0.662, 17.496], [5.157, 9.103, 17.511], [2.622, 7.078, 14.917], [3.248, 9.768, 15.528], [5.186, 2.401, 15.954], [10.102, 4.848, 15.391], [9.066, 10.357, 9.917], [8.602, 3.438, 17.421], [1.836, 1.893, 15.59], [1.968, 8.589, 15.328], [6.269, 1.348, 17.203], [4.649, 5.392, 14.099], [5.417, 1.166, 14.599], [8.567, 2.354, 15.324], [10.465, 2.225, 12.557], [8.506, 8.668, 17.447], [8.748, 7.405, 15.57]]}, "run_times": ["melt and quench of 2 cells with the learned potential PET-MAD, 64 runs (161 atoms): 1,928 to 7,036 s each on 4 vCPUs (AMD EPYC, Intel Xeon).", "r²SCAN relaxation, 127 runs (161 atoms): 103 to 718 s each on 16 vCPUs (AMD EPYC, Intel Xeon).", "HSE06 single point, 4 runs (161 atoms): 745 to 790 s each on 16 vCPUs (AMD EPYC, Intel Xeon)."]}